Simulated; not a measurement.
{"formula": "Sc2Ti2O5Se2", "space_group": "I4/mmm", "property": "relaxed structure and formation energy", "method": {"name": "r²SCAN", "program": "dft", "known_error": "On layered and molecular crystals in our tests, it missed measured formation enthalpies by 0.09 eV per atom on average, and without dispersion forces made volumes 4% too large. Its competing phases and elements may have used any of our builds. Put on one zero, their energies agreed within 0.13 meV per atom in nine of ten, but about one magnetic run in fifty ended in another state."}, "notes": ["The hull is built from a list of measured and predicted phases of these elements, in the same method. Most of those were relaxed by a learned potential and then loosely by DFT, which in a few left the potential's cell as it was.", "In our tests the cohesive energies of 22 transition metals missed by 0.4 eV per atom on average, and a compound carries its elements' errors in proportion.", "A label such as O1 counts that element's sites, in the structure's order.", "Our list of phases has no other structure of this formula, so none was compared."], "caution": "Some of these results are doubtful; see the notes after them.", "values": {"formation_energy_eV_per_atom": -2.947, "energy_above_hull_meV_per_atom": 72, "cohesive_energy_eV_per_atom": 6.28, "band_gap_eV": 0.59, "gap_is_direct": true, "least_direct_gap_eV": 0.59, "density_g_per_cm3": 4.13, "volume_Å3_per_atom": 15.47, "magnetic_order": "none", "dimensions_of_bonding": 2, "is_polar": false, "nearest_neighbours_Å": {"Ti–O": 1.81, "Sc–O": 2.3, "Sc–Se": 2.83}, "neighbours": {"Sc": "4 O at 2.30 Å and 4 Se at 2.83 Å", "Ti": "5 O (1 at 1.81 and 4 at 1.91 Å) and 1 Se at 3.10 Å", "O1": "2 Ti at 1.81 Å (180° apart)", "O2": "2 Ti at 1.91 Å (147° apart) and 2 Sc at 2.30 Å", "Se": "4 Sc at 2.83 Å and 1 Ti at 3.10 Å"}, "shortest_distances_of_other_pairs_Å": {"Sc–Ti": 3.23, "Ti–Ti": 3.61, "Sc–Sc": 3.65}, "lowest_mixture_of_other_formulas": [{"formula": "Sc2TiO5", "space_group": "Cmc2_1", "share_of_atoms": 0.727, "formation_energy_eV_per_atom": -3.663, "structure_is_from": "the Materials Project"}, {"formula": "TiSe2", "space_group": "P-3m1", "share_of_atoms": 0.273, "formation_energy_eV_per_atom": -1.297, "structure_is_from": "the Materials Project"}], "energy_above_that_mixture_meV_per_atom": 72}, "structure": {"cell": {"a": 3.654, "c": 25.48}, "sites": [["Sc", "4e", 0, 0, 0.3531], ["Ti", "4e", 0, 0, 0.0709], ["O", "2a", 0, 0, 0], ["O", "8g", 0, 0.5, 0.0921], ["Se", "4e", 0, 0, 0.1924]], "relaxed_in": "r²SCAN", "before_relaxation": {"source": "a calculated one from the Alexandria database", "space_group": "I4/mmm", "cell": {"a": 3.729, "c": 23.311}, "sites": [["Sc", "4e", 0, 0, 0.3389], ["Ti", "4e", 0, 0, 0.0781], ["O", "2a", 0, 0, 0], ["O", "8g", 0, 0.5, 0.1006], ["Se", "4e", 0, 0, 0.2077]]}}, "notes_on_the_results": {"notes": ["DFT reaches this structure both by itself and after a learned potential has taken the relaxation's first steps. No distortion of lower symmetry was looked for, except any that an order of spins or orbitals brings, so the crystal may be unstable against one.", "With a gap as narrow as this crystal's, r²SCAN can put the wrong valley lowest, as it does in Ge.", "Through its 4 O and 4 Se, Sc shares faces with 4 Sc and 4 Ti, and corners with 4 Sc. Through its 5 O and 1 Se, Ti shares faces with 4 Sc, and corners with 5 Ti (Ti–O–Ti 147 to 180°).", "The strongest bonds, judged by their lengths, form layers, and the shortest contact between those is Se–Se at 3.91 Å.", "The formation energy is relative to hcp Sc (ferromagnetic in r²SCAN, unlike the real metal; the moments lower that metal by about 40 meV per Sc atom), ω-Ti (lower in r²SCAN than its usual form), O₂ molecules and trigonal Se.", "No moments survive from a start with parallel spins.", "The band gap is direct, at Γ.", "At its size, the gap in r²SCAN is typically 20 to 40% too narrow, by our tests, and can be under half the real one."]}, "run_times": {"relaxation_and_ground_state": ["The learned potential PET-MAD, first guess at the structure, which DFT may not use (11 atoms): 11 s on 4 vCPUs (Intel Xeon).", "r²SCAN single point, 4 runs (11 atoms): from 9 s (200 k-points) to 11 s (72 k-points, spin-polarised) on 4 vCPUs (AMD EPYC), summing to 39 s.", "r²SCAN relaxation, 4 runs (11 atoms): from 8 s (49 k-points, 3 steps) to 27 s (128 k-points, 8 steps) on 4 vCPUs (AMD EPYC), summing to 64 s.", "r²SCAN single point with band energies, 4 runs (11 atoms, 144 k-points): from 8 s (bands at 4 k-points) to 17 s (bands at 91 k-points) on 4 vCPUs (AMD EPYC), summing to 44 s.", "Together these used 11 vCPU-minutes."]}}